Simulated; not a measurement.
{"formula": "Bi6TeO12", "space_group": "R-3", "property": "surface energy and band edges", "of": {"face": "(1 4 -5 0)", "termination": "2 Bi (out of Bi6TeO4), with 2 O at 0.30 Å, 2 O at 0.57 Å, Bi4TeO4 (out of Bi6TeO4) at 1.97 Å and 2 O at 2.29 Å beneath it as cut"}, "method": {"name": "r²SCAN on a slab, with HSE06 for the band edges that are marked so", "program": "dft", "known_error": "In our tests on ten faces, ionisation energies were on average 0.4 eV off in HSE06 and 0.8 in r²SCAN, and up to 1.1 and 1.7 too low (MgO), and seven faces' affinities 0.3 and 0.4 eV off on average, and up to 0.9 and 1.2; the surface energy is untested."}, "notes": ["Layers, chains or molecules can stay where the learned potential left them, with forces under the limit, so the outer atoms' moves are unsure.", "The cut isn't flat, but goes round some atoms.", "The cut breaks only long contacts, 24.0 Bi–O (2.72 to 2.94 Å) per nm², for the two new faces together.", "The slab is bare and stoichiometric. A learned potential (PET-OMat) chose its cut and starting positions, from which r²SCAN relaxed it, with its middle held. A reconstruction may have been missed.", "The remaining notes are on the crystal's structure and ground state.", "With spin–orbit coupling a gap in r²SCAN is usually too narrow, so it needn't be nearer the real one than the gap without."], "values": {"surface_energy_J_per_m2": 0.31, "ionisation_energy_eV": 5.21, "electron_affinity_eV": 2.3, "ionisation_energy_hse06_eV": 5.63, "electron_affinity_hse06_eV": 2.04, "gap_at_face_eV": 2.91, "tensile_surface_stress_averaged_over_directions_N_per_m": 0.5, "outer_atoms_move_out_from_slab_middle_A": {"Bi": -0.15}}, "structure": {"cell": {"a": 10.501, "c": 9.341}, "sites": [["Bi", "18f", 0.046, 0.236, 0.6573], ["Te", "3a", 0, 0, 0], ["O", "18f", 0.0413, 0.1704, 0.8846], ["O", "18f", 0.0386, 0.1999, 0.3895]], "relaxed_in": "r²SCAN", "starting_structure": "a calculated one from the Open Quantum Materials Database", "slab": {"atoms": 171, "thickness_A": 17.9, "surface_cell": {"a": 9.34, "b": 16.34, "gamma": 79.0}}}, "ground_state": {"method": "r²SCAN", "program": "dft", "energy_above_hull_meV_per_atom": 12, "magnetic_order": "none"}, "notes_on_the_results": {"notes": ["The values leave out spin–orbit coupling, which takes the crystal's gap from 2.91 to 2.69 eV, and can move both band edges.", "The remaining notes are on the crystal's structure and ground state.", "Without spin–orbit coupling, a wide gap in r²SCAN of an oxide of Bi is typically within about 10% of the measured edge of absorption."]}, "run_times": {"this_property": ["The learned potential PET-OMat, first guess at the structure, which DFT may not use (19 atoms): 9 s on 4 vCPUs (Intel Xeon).", "The learned potential PET-OMat, screening and relaxations of candidate slabs, 3 runs (at most 128 atoms): from 2.2 min (1 face) to 9.2 min (14 faces) on 16 vCPUs (AMD EPYC), summing to 14 min.", "r²SCAN relaxation in a fixed cell, 6 runs (cell with vacuum): from 17 s (38 atoms, 6 k-points, 7 steps) to 2.7 min (171 atoms, 3 k-points, 8 steps) on 16 vCPUs (AMD EPYC), summing to 9.5 min.", "r²SCAN single point, 9 runs: from 14 s (19 atoms, 78 k-points) to 2.5 min (171 atoms, 6 k-points, cell with vacuum) on 16 vCPUs (AMD EPYC), summing to 7.8 min.", "r²SCAN single point, 3 runs: from 14 s (19 atoms, 39 k-points) to 28 s (38 atoms, 4 k-points, cell with vacuum) on 4 vCPUs (AMD EPYC), summing to 63 s.", "r²SCAN single point with band energies, 3 runs (cell with vacuum): from 43 s (57 atoms, 9 k-points, bands at 20 k-points) to 5.4 min (171 atoms, 6 k-points, bands at 14 k-points) on 16 vCPUs (AMD EPYC), summing to 9.0 min.", "r²SCAN single point with band energies, 2 runs (19 atoms, bands at 1 k-point): 8 s (3×3×3 k-mesh) and 11 s (54 k-points) on 4 vCPUs (AMD EPYC).", "HSE06 single point with band energies (19 atoms, 54 k-points, bands at 3 k-points): 45 s on 16 vCPUs (AMD EPYC).", "HSE06 single point (38 atoms, 4 k-points, cell with vacuum): 7.8 min on 16 vCPUs (AMD EPYC).", "HSE06 single point, 2 runs (114 atoms, 2 k-points, cell with vacuum): 37 to 72 min each on 32 vCPUs.", "Together these used 71 vCPU-hours.", "These runs were for 3 cuts of its faces together."]}}